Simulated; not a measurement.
{"series": "added F (3/4 for each (1×1) cell), on bare fcc (110) faces of the class: metal", "what_changes": "the material, and with it the slab's cell and thickness", "about": "These values are gathered from the members' own records, and the series may have further members that aren't given here. A pair of members is compared in the methods that have both. The methods disagree on it if two put it in opposite orders, each by more than any stated margin, and it's otherwise too close to tell if one is within that margin. Signs are counted likewise. A percentage is null where the mean size is within the margin. Agreement between methods doesn't show that they're right.", "quantities": [{"quantity": "the mean energy of 1/2 F₂(g) → F(surface), in eV", "methods_and_checks": ["r²SCAN+rVV10, on the lowest structures that a search on learned potentials and DFT's relaxations found. A mean or a change counts from the starting surface. RPBE and rev-vdW-DF2 are single points on the r²SCAN+rVV10 structures and lattice, and of those only rev-vdW-DF2 has dispersion. The cell keeps the untreated lattice, so a modified layer can be strained. Energies have no zero-point, thermal or spin–orbit terms, and none is a barrier. Against measurements, r²SCAN+rVV10 overbound atoms on metals by a mean 12% of their bonds (28% for halogens), where RPBE erred by 5%, and its shifts of levels were off by 38%. Both missed our marks."], "members": [{"member": "bare Al(110), at 6.7 per nm²", "note": "Back bonds broken in the cell: 6. Added atoms that lie beneath a neighbour: 0. Atoms other than H, N, O, S and halogens that lie over 1.2 Å from the starting places that they best match: 1 Al (up to 5.2 Å; 1 lifted by over 1.5 Å, and at most 2.3).", "r²SCAN+rVV10": -4.81, "RPBE": -4.25, "rev-vdW-DF2": -4.56}, {"member": "bare Cu(110), at 8.4 per nm²", "note": "The added atoms lie on the surface, and break none of its back bonds.", "r²SCAN+rVV10": -3.26, "RPBE": -2.6, "rev-vdW-DF2": -2.91}], "agreement": {"margin": 0.03, "all methods": {"on_each_member's_sign": {"agree": 2, "disagree": 0}, "on_each_pair's_order": {"agree": 1, "disagree": 0}}, "RPBE against r²SCAN+rVV10": {"on_each_member's_sign": {"agree": 2, "disagree": 0}, "on_each_pair's_order": {"agree": 1, "disagree": 0}, "mean_difference": 0.61, "mean_absolute_difference_as_percent_of_the_mean_size": 15.1, "mean_absolute_difference_in_changes_between_members_as_percent_of_their_mean_size": 6.5}, "rev-vdW-DF2 against r²SCAN+rVV10": {"on_each_member's_sign": {"agree": 2, "disagree": 0}, "on_each_pair's_order": {"agree": 1, "disagree": 0}, "mean_difference": 0.3, "mean_absolute_difference_as_percent_of_the_mean_size": 7.4, "mean_absolute_difference_in_changes_between_members_as_percent_of_their_mean_size": 6.5}}}, {"quantity": "the change of the work function, in eV", "methods_and_checks": [{"for": ["bare Al(110), at 6.7 per nm²"], "about": "r²SCAN+rVV10, on the lowest structures that a search on learned potentials and DFT's relaxations found. A mean or a change counts from the starting surface. RPBE and rev-vdW-DF2 are single points on the r²SCAN+rVV10 structures and lattice, and of those only rev-vdW-DF2 has dispersion. The cell keeps the untreated lattice, so a modified layer can be strained. Energies have no zero-point, thermal or spin–orbit terms, and none is a barrier. Against measurements, r²SCAN+rVV10 overbound atoms on metals by a mean 12% of their bonds (28% for halogens), where RPBE erred by 5%, and its shifts of levels were off by 38%. Both missed our marks. A rebuilt layer's shift of levels depends on the structure that its search ended in, which all the methods share. In 76 such layers a second search moved it by a mean 22% (0.24 eV) in r²SCAN+rVV10, and by up to 2 eV, with a change of sign. It moved 78 plain overlayers' shifts by a mean 4%, and seven of those by 0.05 to 0.5 eV."}, {"for": ["bare Cu(110), at 8.4 per nm²"], "about": "r²SCAN+rVV10, on the lowest structures that a search on learned potentials and DFT's relaxations found. A mean or a change counts from the starting surface. RPBE and rev-vdW-DF2 are single points on the r²SCAN+rVV10 structures and lattice, and of those only rev-vdW-DF2 has dispersion. The cell keeps the untreated lattice, so a modified layer can be strained. Energies have no zero-point, thermal or spin–orbit terms, and none is a barrier. Against measurements, r²SCAN+rVV10 overbound atoms on metals by a mean 12% of their bonds (28% for halogens), where RPBE erred by 5%, and its shifts of levels were off by 38%. Both missed our marks."}], "members": [{"member": "bare Al(110), at 6.7 per nm²", "r²SCAN+rVV10": 0.93, "RPBE": 0.92, "rev-vdW-DF2": 0.94}, {"member": "bare Cu(110), at 8.4 per nm²", "r²SCAN+rVV10": 2.56, "RPBE": 2.43, "rev-vdW-DF2": 2.42}], "agreement": {"margin": 0.03, "all methods": {"on_each_member's_sign": {"agree": 2, "disagree": 0}, "on_each_pair's_order": {"agree": 1, "disagree": 0}}, "RPBE against r²SCAN+rVV10": {"on_each_member's_sign": {"agree": 2, "disagree": 0}, "on_each_pair's_order": {"agree": 1, "disagree": 0}, "mean_difference": -0.07, "mean_absolute_difference_as_percent_of_the_mean_size": 4.0, "mean_absolute_difference_in_changes_between_members_as_percent_of_their_mean_size": 7.4}, "rev-vdW-DF2 against r²SCAN+rVV10": {"on_each_member's_sign": {"agree": 2, "disagree": 0}, "on_each_pair's_order": {"agree": 1, "disagree": 0}, "mean_difference": -0.065, "mean_absolute_difference_as_percent_of_the_mean_size": 4.3, "mean_absolute_difference_in_changes_between_members_as_percent_of_their_mean_size": 9.2}}}]}